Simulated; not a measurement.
{"formula": "Tl3Ho3US8", "space_group": "R-3m", "property": "magnetic ground state among collinear orders", "method": {"name": "r²SCAN+rVV10", "program": "Our DFT code, and our DFT code for spin–orbit coupling", "known_error": "On compounds of Ce, Yb and the actinides in our tests, it told rightly whether a magnet has a net moment or is an antiferromagnet in 29 of 41, and gave moments to 30 of 43 that have no magnetic order. Its competing phases and elements may have used any of our builds. Put on one zero, their energies agreed within 0.13 meV per atom in nine of ten, but about one magnetic run in fifty ended in another state."}, "notes": ["The moments are spins alone, and a site's is that within a sphere whose radius is about 0.4 of its atom's shortest bond.", "The values with spin–orbit coupling rest on a further run, with no atom moved and the spins started along c. All the others leave it out. A small change in an actinide's spin doesn't show that the coupling matters little.", "Ho is calculated as trivalent, with its 4f electrons held in the core, so their moment and levels are left out. Its PAW file is pslibrary's, regenerated with an added f projector that was set by agreement with VASP.", "A partly filled 5f shell has several states in r²SCAN, and a calculation can end in one that is up to 0.1 eV per atom above the lowest, with another gap and another ranking of the magnetic orders.", "The moments on uranium are the spins alone, without the orbital moment, which opposes the spin and is usually as large or larger. The real moments on uranium, and their order, may be quite different, or they may vanish.", "r²SCAN puts the filled 5f levels of uranium too high and the empty ones too low, so the real gap may be much wider than r²SCAN's.", "With spin–orbit coupling a gap in r²SCAN+rVV10 is usually too narrow, so it needn't be nearer the real one than the gap without."], "caution": "Some of these results are doubtful; see the notes after them.", "values": {"magnetic_order_without_4f_moments": "antiferromagnetic", "kind_of_order_is_decided_in_this_method": true, "net_moment_without_4f_moments_μB_per_formula_unit": 0.0, "site_moments_without_4f_moments_μB": {"U": [1.89, -1.89]}, "with_spin_orbit": {"sizes_of_spin_moments_without_4f_moments_μB": {"U": 1.75}}, "without_it_on_the_same_k_points": {"sizes_of_spin_moments_without_4f_moments_μB": {"U": 1.89}}, "list_of_orders_from_another_structure_or_filling": [{"order": "the ground state's order (spins opposed in half of the U–U pairs at 7.93 Å and none at 8.75 Å)", "energy_meV_per_magnetic_atom": -59}, {"order": "parallel spins", "energy_meV_per_magnetic_atom": 0}, {"order": "spins opposed in all of the U–U pairs at 7.93 Å and none at 8.75 Å", "energy_meV_per_magnetic_atom": 0.3}, {"order": "spins opposed in none of the U–U pairs at 7.93 Å and all at 8.75 Å", "energy_meV_per_magnetic_atom": 46}]}, "structure": {"cell": {"a": 7.942, "c": 22.397}, "sites": [["Tl", "9d", 0.5, 0, 0.5], ["Ho", "9e", 0.5, 0, 0], ["U", "3a", 0, 0, 0], ["S", "6c", 0, 0, 0.2675], ["S", "18h", 0.1661, 0.8339, 0.0656]], "relaxed_in": "r²SCAN+rVV10", "starting_structure": "a calculated one from the Alexandria database"}, "ground_state": {"method": "r²SCAN+rVV10", "program": "Our DFT code, and our DFT code for spin–orbit coupling", "energy_above_hull_meV_per_atom": 25}, "notes_on_the_results": {"notes": ["By their coarse meshes of k-points, the list's energies can be several meV off.", "The runs in the list of orders had another structure, spin state or filling of the orbitals than the ground state, so their energies don't measure the coupling of its spins.", "Spins are opposed in 2/3 of the U–U pairs at 7.94 Å and in 1/3 at 8.76 Å. The spins form alternating (101) layers, 6.6 Å apart. With its spins parallel, the net moment is 2.00 μB per formula unit, which counts the spin outside the spheres too.", "This is the lowest state found from 12 collinear starts. The list's distances and energies, per U, are from rougher runs with fewer k-points, on one structure close to the final one. With the two compared states relaxed and with the full k-points, this state lies 16.2 meV per U below parallel spins. The list leaves out further states, from +47 up.", "Parallel spins gain 99 meV per U on leaving the crystal's symmetry, under which the electrons share a degenerate level's orbitals equally. That comes from filling some of those orbitals rather than others, together with the distortion, and mostly from the filling if the atoms hardly move. The comparison of the orders allows for it.", "Spin–orbit coupling, which the search of orders leaves out, splits an f shell's levels by itself, so the real crystal may gain nothing by distorting.", "A distortion to a lower symmetry strains the crystal by up to 0.3%, which is averaged out in the structure that is given.", "The earlier builds can't add it with PAW files that hold 4f electrons in the core. The runs started from the ground state's moments, but not from its filling of the f orbitals, and may have ended in another. The two runs' gaps are 0.82 eV with the coupling and 0.93 eV without it, and the gap that is given adds that change to the ground state's own. The run with the coupling was started afresh, and also from the state without it. They ended up to 0.4 meV per atom apart, and the lowest is given, though there may be lower states. The spins' common axis was held where it started, and another may be lower in energy."]}}